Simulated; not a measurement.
{"formula": "Y4Pd3Al", "space_group": "Pmm2", "property": "optical response and colour of a metal", "method": {"name": "r²SCAN", "program": "dft", "known_error": "In our tests on 21 metals, its reflectance near 633 nm missed the measured one by 4 percentage points in the median, but by 19 to 28 in copper, TiN and AuAl₂, and in an earlier test by 38 in VN."}, "notes": ["The spectrum is that of independent particles, without local fields or spin–orbit coupling. The free electrons' damping isn't calculated, but taken as 0.1 eV. The transitions between bands are smeared by 0.1 eV, and their lifetimes, which would smooth peaks and dips, are left out.", "A reflectance is a flat surface's at normal incidence, and the colour is that of its mirror reflection in daylight. They and ε are means over polarisations. The film is free-standing and has that mean ε, and the sunlight is AM1.5G. The sphere is far smaller than the wavelength, and a value for a range is a mean over photon energy.", "The lowest plasmon is taken as the first energy at which ε₁ rises through zero with an ε₂ under 2, or under 5 if that zero is sharp. The strongest peak of energy loss can lie far higher. Over 8 eV ε₁ often grazes zero, so the plasmon can be many eV wide, and another zero could have counted. Its energy hasn't been tested against measurement."], "values": {"unscreened_plasma_energy_of_free_electrons_eV": 3.11, "least_unscreened_plasma_energy_over_polarisations_eV": 1.96, "polarisation_of_plasmon_and_onset": "along a", "lowest_plasmon_eV": 12.11, "interband_onset_eV": null, "reflectance_percent": {"450 nm": 43, "550 nm": 56, "633 nm": 55, "650 nm": 55}, "permittivity_at_633_nm": {"ε1": -3.8, "ε2": 14}, "interband_ε2": {"0.5 eV": 72, "0.75 eV": 54, "1 eV": 39, "1.25 eV": 29, "1.5 eV": 23, "2 eV": 14, "3 eV": 7.9, "5 eV": 5.9}, "plasmonic_quality_−ε1/ε2_at_633_nm": 0.27, "colour_CIELAB": {"L*": 79, "a*": -3, "b*": 12, "C*": 12}, "sunlight_absorbed_by_an_opaque_piece_percent": 40, "daylight_through_a_10_nm_film_percent": 34, "width_of_hyperbolic_range_eV": 0.0, "absorption_of_a_small_sphere_in_water_um2_per_um3": {"400 to 700 nm": 25, "700 to 1350 nm": 5.8}, "mean_interband_ε2_from_800_to_2500_nm": 41}, "structure": {"cell": {"a": 3.796, "b": 4.49, "c": 10.798}, "sites": [["Y", "1a", 0, 0, 0], ["Y", "1b", 0, 0.5, 0.2936], ["Y", "1c", 0.5, 0, 0.5091], ["Y", "1d", 0.5, 0.5, 0.7773], ["Pd", "1a", 0, 0, 0.7251], ["Pd", "1b", 0, 0.5, 0.5605], ["Pd", "1c", 0.5, 0, 0.2194], ["Al", "1d", 0.5, 0.5, 0.0721]], "relaxed_in": "r²SCAN", "starting_structure": "a calculated one from the Alexandria database"}, "ground_state": {"method": "r²SCAN", "program": "dft", "energy_above_hull_meV_per_atom": 25, "magnetic_order": "none"}, "notes_on_the_results": {"notes": ["The free electrons' plasma energy is 3.11 eV (4.0 along a, 3.1 along b and 2.0 along c). The plasmon is given for light polarised along a, where the crystal conducts best. That polarisation's ε₁ first rises through zero at 3.61 eV, but with an ε₂ of 6.7 that is too damped to count as a plasmon. The lowest zero that is sharp, or has little loss, is the plasmon at 12.11 eV.", "For light polarised along a, the ε₂ of the transitions between bands is already over 1 at 0.3 eV, the lowest energy that is looked at, so no onset is given. A clear window, in which it stays under 1 just above the plasmon, is looked for only where the plasmon lies under 5 eV.", "At 633 nm, by axis, ε is −0.51 + 17i along a, −2.6 + 12i along b and −8.3 + 13i along c. Depending on the polarisation, it reflects 51% along a, 51% along b and 63% along c, a contrast of 12 points.", "The absorption of a small sphere of it in water has no strong, clear peak between 0.5 and 5 eV, but rises to 82 μm² per μm³ by 5 eV. The sphere's plasmon needs ε₁ near −3.5 and a small ε₂.", "From 2.58 eV to 4.14 eV, ε₁ is negative for one polarisation and positive for another, and that is the widest of several such stretches. But to count as hyperbolic it has to be larger in size than ε₂ in both, and no such range is 0.05 eV wide. Within that stretch it comes nearest at 3.18 eV, where ε is −1.4 + 6.8i along a, 1.9 + 9.1i along b and 0.36 + 7.3i along c."]}, "run_times": {"this_property": ["r²SCAN single point with independent-particle optics (8 atoms, 324 k-points, 162-point k-mesh for the optics, 139 bands, k·p interpolation between the k-points): 98 s on 4 vCPUs (AMD EPYC)."]}}